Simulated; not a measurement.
{"formula": "SrPdAu4", "space_group": "P-6m2", "property": "band gap", "method": {"name": "HSE06, without phonons or spin–orbit coupling", "program": "dft", "known_error": "In our tests HSE06 closed several narrow gaps, of up to 0.3 eV, and an optical one of 0.75 eV. A zero can also be false where the real crystal has a lower symmetry."}, "values": {"band_gap_eV": 0.0, "band_gap_with_spin_orbit_eV": null}, "structure": {"cell": {"a": 5.607, "c": 4.556}, "sites": [["Sr", "1a", 0, 0, 0], ["Pd", "1c", "1/3", "2/3", 0], ["Au", "1e", "2/3", "1/3", 0], ["Au", "3k", 0.4987, 0.5013, 0.5]], "relaxed_in": "r²SCAN", "starting_structure": "a calculated one, made by putting other elements into a structure from the Materials Project or the Crystallography Open Database and relaxing it with the learned potential PET-OMat"}, "ground_state": {"method": "r²SCAN", "program": "dft", "energy_above_hull_meV_per_atom": 0, "band_gap_eV": 0.0, "band_gap_with_spin_orbit_eV": 0.0, "magnetic_order": "none"}, "notes_on_the_results": {"notes": ["HSE06 with spin–orbit coupling wasn't run, since so plain a metal would have no gap with it either."]}, "run_times": {"this_property": ["HSE06 single point with band energies (6 atoms, 150 k-points, bands at 9 k-points): 37 s on 16 vCPUs (AMD EPYC)."]}}